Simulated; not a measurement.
{"title": "The resistivity that dilute Ag adds to Ir", "method": "Plane-wave PAW DFT in our DFT code, at 570 eV with a Fermi–Dirac smearing of 0.1 eV. In a small cell of 64 sites, r²SCAN relaxed each defect from one or more shaken starts with no symmetry, and the lowest end was searched for lower electronic and magnetic states in each functional but LAK, which is run without spin, and only where r²SCAN finds no moment. A moment that gains under 0.01 eV is dropped. That form, and up to two within 0.2 eV of it, were then relaxed with their symmetry held in a large cell of 216 sites at the crystal's own lattice, which chose between them. The resistivity is that of a lone defect in the infinite metal, to all orders in the large cell's self-consistent potential (on 4×4×4 k-points), and is averaged over its equivalent sites and orientations. One at.% is one defect for each 100 of the crystal's atoms. PBEsol, RPBE and LAK take the same structure, scaled to their own volume of the crystal. It's the cold, dilute limit, with no phonons, clusters or Kondo effect, and with no spin–orbit coupling unless that is named.", "our tests": "In our r²SCAN tests on about ten symmetric defects in six good metals, a denser mesh or a smearing of 0.04 eV changed the resistivity by at most 2%, and a cell of half the size by at most 4% (or 5% for one very weak scatterer). On 28 impurities' places, about twice as many fresh starts of the same kinds found nothing lower by more than about 0.01 eV, but other kinds of start often did. The functionals' spread is no bound on the error. Where H, B, C, N, O, F, P, S, Cl or Ar stands for a host atom, it was also searched from farther off that site. That found a lower form or pair at about one site in five, as their records say. Other guests had that search only in a few roomy hosts. About 600 of the searched sites also had a wider search in VASP, which led to a still lower form or pair at about 4% of them, so some of the rest probably have one too.", "lab check": "This method passed its lab check on elemental metals. The main method differed from the measured residual resistivities of 67 solutes and vacancies, in 12 elemental metals, by 30% on average, where our limit for passing is 35%. The 6 vacancies were off by a factor of 1.6 on average (5 too high), and the 12 solutes in cobalt by a factor of 1.6 on average (11 too low). The worst was a magnetic solute, too low by a factor of 4.9 in r²SCAN, but within a quarter in three other functionals. The main method differed from 6 less certain values, among them Ru's only two, by a factor of 2.3 on average. We found no measurement for Rh, Ir or a compound.", "host": {"formula": "Ir", "structure": "fcc", "space group": "Fm-3m (225)", "a, b and c in r²SCAN, Å": [3.846, 3.846, 3.846]}, "defects": [{"defect": "Ag on the Ir site", "the added resistivity in the dilute limit, in µΩ·cm per at.%, as a mean over directions": {"r²SCAN": 3.33, "PBEsol": 3.21, "RPBE": 3.31, "LAK": 3.57}, "the methods' range, as % of their mean": 11, "that resistivity from the small cell, in r²SCAN": {"relaxed": 3.39, "with the host's atoms left on their sites": 3.22, "relaxed, with spin–orbit coupling": 3.87}, "the relaxed defect, in r²SCAN": {"nearest atoms' distances from it, Å (and those of their sites in the perfect crystal)": ["12 Ir at 2.76 (2.72)"], "largest move of a host atom, Å": 0.04, "swelling of the crystal at a fixed number of sites, Å³, from the stress": 2.4, "Bader charge, e": 0.2}, "search": {"starts": 1}, "doubts": ["Some of these results are doubtful; see the notes after them."], "notes_on_the_results": {"doubts": ["Its r²SCAN energy of formation is about 0.3 eV higher than in the small cell, and so may not have converged."]}}], "series": ["The resistivity of Ag in place of an atom in conductors for wiring", "The resistivity of foreign atoms on the Ir site of Ir"], "structures, in r²SCAN": {"crystal": {"primitive vectors, Å": [[0.0, 1.9228, 1.9228], [1.9228, 0.0, 1.9228], [1.9228, 1.9228, 0.0]], "atoms, Å": ["Ir 0 0 0"], "supercell, in primitive vectors": [[6, 0, 0], [0, 6, 0], [0, 0, 6]]}, "Ag on the Ir site": {"place in the crystal, Å": [0.0, 0.0, 0.0], "nearest atoms, from there": ["Ag 0 0 0", "Ir 1.95 1.95 0", "Ir -1.95 -1.95 0", "Ir 1.95 0 1.95", "Ir 0 -1.95 1.95", "Ir -1.95 0 -1.95", "Ir 0 1.95 -1.95", "Ir 0 1.95 1.95", "Ir -1.95 0 1.95", "Ir -1.95 1.95 0", "Ir 0 -1.95 -1.95", "Ir 1.95 0 -1.95", "Ir 1.95 -1.95 0", "Ir 0 0 3.831", "Ir 0 3.831 0", "Ir -3.831 0 0", "Ir 3.831 0 0", "Ir 0 -3.831 0", "Ir 0 0 -3.831"]}}, "run_times": ["r²SCAN relaxation of the perfect crystal in our DFT code (1 atoms): 4 s on 8 vCPUs (AMD EPYC).", "r²SCAN relaxations from several starts, without symmetry, in our DFT code (64 atoms): 498 s on 16 vCPUs (AMD EPYC).", "r²SCAN search for lower electronic states in our DFT code (64 atoms): 616 s on 16 vCPUs (AMD EPYC).", "PBEsol stresses of the perfect crystal, for its volume, in our DFT code (1 atoms): 7 s on 8 vCPUs (AMD EPYC).", "PBEsol search for lower electronic states in our DFT code (64 atoms): 154 s on 16 vCPUs (AMD EPYC).", "RPBE stresses of the perfect crystal, for its volume, in our DFT code (1 atoms): 7 s on 8 vCPUs (AMD EPYC).", "RPBE search for lower electronic states in our DFT code (64 atoms): 160 s on 16 vCPUs (AMD EPYC).", "r²SCAN relaxation in our DFT code (216 atoms): 108 s on 16 vCPUs (AMD EPYC).", "r²SCAN residual resistivity in our DFT code, 3 runs (64 to 216 atoms): 35 to 404 s each on 16 vCPUs (AMD EPYC).", "PBEsol residual resistivity in our DFT code (216 atoms): 382 s on 16 vCPUs (AMD EPYC).", "RPBE residual resistivity in our DFT code (216 atoms): 327 s on 16 vCPUs (AMD EPYC).", "LAK stresses of the perfect crystal, for its volume, in our DFT code (1 atoms): 8 s on 8 vCPUs (AMD EPYC).", "LAK residual resistivity in our DFT code (216 atoms): 446 s on 16 vCPUs (AMD EPYC).", "r²SCAN+SOC residual resistivity in our DFT code (64 atoms): 284 s on 16 vCPUs (AMD EPYC).", "r²SCAN single point on the perfect supercell in our DFT code, 2 runs (64 to 216 atoms): 8 to 52 s each on 16 vCPUs (AMD EPYC).", "PBEsol single point on the perfect supercell in our DFT code (216 atoms): 41 s on 16 vCPUs (AMD EPYC).", "RPBE single point on the perfect supercell in our DFT code (216 atoms): 55 s on 16 vCPUs (AMD EPYC).", "r²SCAN stresses of the perfect crystal, for its volume, in our DFT code (1 atoms): 6 s on 8 vCPUs (AMD EPYC)."]}